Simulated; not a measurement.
{"series": "Loss of F from SiFₙ(OH)₄₋ₙ as a radical, in the gas", "what_changes": "the number of F ligands, n", "about": "These values are gathered from the members' own records, and the series may have further members that aren't given here. A pair of members is compared in the methods that have both. The methods disagree on it if two put it in opposite orders, each by more than any stated margin, and it's otherwise too close to tell if one is within that margin. Signs are counted likewise. A percentage is null where the mean size is within the margin. Agreement between methods doesn't show that they're right.", "quantities": [{"quantity": "the reaction's enthalpy at 298 K, in kJ/mol", "methods_and_checks": ["Single points, in Gaussian bases, on PBE0-D3(BJ) structures, with shared vibrational and spin–orbit terms. CCSD(T) is in a triple-zeta basis, with MP2's correction to quadruple zeta. A member may never have been made. The check that follows covers only the members that are marked as within it. On 36 measured main-group bond enthalpies (nearly all to H, halogens or alkyls, and none of them to Ga or In), ωB97M-V is off by a mean of 10 kJ/mol (3.1%), and passes the marks that were set beforehand."], "members": [{"member": "SiF(OH)3", "note": "It's within the check.", "ωB97M-V": 686.0, "PBE0-D3(BJ)": 657.1, "r²SCAN-D4": 665.0, "ωB97M(2)": 680.6, "CCSD(T)": 688.0}, {"member": "SiF2(OH)2", "note": "It's within the check.", "ωB97M-V": 685.1, "PBE0-D3(BJ)": 656.8, "r²SCAN-D4": 665.2, "ωB97M(2)": 679.6, "CCSD(T)": 688.3}, {"member": "SiF3(OH)", "note": "It's within the check.", "ωB97M-V": 683.1, "PBE0-D3(BJ)": 655.5, "r²SCAN-D4": 664.6, "ωB97M(2)": 677.7, "CCSD(T)": 687.7}, {"member": "SiF4", "note": "It's within the check.", "ωB97M-V": 681.2, "PBE0-D3(BJ)": 654.2, "r²SCAN-D4": 664.1, "ωB97M(2)": 675.5, "CCSD(T)": 686.8}], "agreement": {"margin": 4.0, "all methods": {"on_each_member's_sign": {"agree": 4, "disagree": 0}, "on_each_pair's_order": {"agree": 0, "disagree": 0, "too_close_to_tell": 6}}, "PBE0-D3(BJ) against ωB97M-V": {"on_each_member's_sign": {"agree": 4, "disagree": 0}, "on_each_pair's_order": {"agree": 0, "disagree": 0, "too_close_to_tell": 6}, "mean_difference": -28.0, "mean_absolute_difference_as_percent_of_the_mean_size": 4.1, "mean_absolute_difference_in_changes_between_members_as_percent_of_their_mean_size": null}, "r²SCAN-D4 against ωB97M-V": {"on_each_member's_sign": {"agree": 4, "disagree": 0}, "on_each_pair's_order": {"agree": 0, "disagree": 0, "too_close_to_tell": 6}, "mean_difference": -19.1, "mean_absolute_difference_as_percent_of_the_mean_size": 2.8, "mean_absolute_difference_in_changes_between_members_as_percent_of_their_mean_size": null}, "ωB97M(2) against ωB97M-V": {"on_each_member's_sign": {"agree": 4, "disagree": 0}, "on_each_pair's_order": {"agree": 1, "disagree": 0, "too_close_to_tell": 5}, "mean_difference": -5.5, "mean_absolute_difference_as_percent_of_the_mean_size": 0.8, "mean_absolute_difference_in_changes_between_members_as_percent_of_their_mean_size": null}, "CCSD(T) against ωB97M-V": {"on_each_member's_sign": {"agree": 4, "disagree": 0}, "on_each_pair's_order": {"agree": 0, "disagree": 0, "too_close_to_tell": 6}, "mean_difference": 3.85, "mean_absolute_difference_as_percent_of_the_mean_size": 0.6, "mean_absolute_difference_in_changes_between_members_as_percent_of_their_mean_size": null}}}, {"quantity": "the length of the bond that breaks, in Å", "methods_and_checks": ["Relaxed in PBE0-D3(BJ), in the DFT code. On 33 measured gas-phase bond lengths, PBE0-D3(BJ) is off by a mean of 0.009 Å (0.5%), and passes the marks that were set beforehand."], "members": [{"member": "SiF(OH)3", "PBE0-D3(BJ)": 1.584}, {"member": "SiF2(OH)2", "PBE0-D3(BJ)": 1.582}, {"member": "SiF3(OH)", "PBE0-D3(BJ)": 1.572}, {"member": "SiF4", "PBE0-D3(BJ)": 1.561}]}]}